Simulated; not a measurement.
{"material": "Pb(111) on MoB(110) (α-MoB structure)", "family": "metal films on borides", "design": {"metal": "Pb(111)", "substrate": "MoB(110)"}, "interface": "Pb(111) on MoB(110) (α-MoB structure)", "metal_structure": "fcc", "model": "A clean film on a clean face, at 0 K. It is strained to a common cell with at least six of its atoms to a layer, and never to a smaller one or a multiple of that, even where the two lattices match, so it usually meets the face at many different sites. The work of adhesion is the work to part them, or twice the metal's surface energy if that is less. The contact angle follows from it by the Young–Dupré equation.", "method": "r²SCAN+rVV10 with PAW at 450 eV, in the DFT code. The learned potential PET-MAD searched for the face's reconstruction and the film's placing, and DFT relaxed the lowest that it found, with the ceramic's lower half held and the film's outer layers rigid. There is no dipole correction. Each material's crystal and surface energy, and an insulator's band edges, were calculated once beforehand, and aren't among this design's timed runs.", "check_against_measurements": {"summary": "The work of adhesion was compared with published wetting, mostly read at second hand (Samsonov 1973, Passerone 2006 and 2007, and others). Nearly all is of liquid drops, whose works were divided by 0.78, the median ratio of the liquids' measured tensions to the calculated surface energies. On 18 pairs, changes were 1.21 J/m² off, against 1.36 for predicting none. All 18 were calculated to wet fully, though 13 were measured at over 90°, perhaps on oxidised faces. Each value is then twice the metal's surface energy, whatever the substrate. With one disputed pair, Cu on TiB₂, the method is no better than predicting no change. The height is unchecked. Those pairs are all on TiB₂, ZrB₂ and HfB₂, so the other borides are unchecked, as are films of Sb, Bi and compounds.", "properties": {"work of adhesion": {"bar": "missed, with an error in a change of 1.21 J/m² where at most 0.45 was allowed, and 55% of signs right where 80% were needed", "least_change_taken_as_resolved": "1.3 J/m²"}}}, "work_of_adhesion_J_per_m2": 0.93, "work_to_part_J_per_m2": 1.64, "work_to_part_before_sides_relax_J_per_m2": 2.17, "work_to_part_by_PET_MAD_J_per_m2": 1.39, "given_back_as_sides_relax_J_per_m2": {"film": 0.37, "ceramic": 0.16}, "contact_angle_degrees": 0, "metal_surface_energy_J_per_m2": 0.47, "ceramic_surface_energy_mean_of_both_faces_J_per_m2": 3.14, "first_layer_above_highest_ceramic_atom_angstrom": 2.17, "first_layer_to_nearest_ceramic_atom": {"Pb–Mo": {"least_angstrom": 2.92, "mean_angstrom": 3.06, "film_atoms": 14, "film_atoms_near_the_least": 14, "near_means_within_angstrom": 0.35}, "Pb–B": {"least_angstrom": 2.4, "mean_angstrom": 2.79, "film_atoms": 14, "film_atoms_near_the_least": 6, "near_means_within_angstrom": 0.35}}, "in_the_top_angstrom_of_a_cell_of_the_bare_face": "4 B and 2 Mo", "area_angstrom2": 149.0, "film_principal_strains": [0.0547, -0.0505], "angle_as_laid_between_film_shortest_in_plane_bond_and_face_shortest_repeat_degrees": 21.0, "k_mesh": [3, 2, 1], "crystals": ["MoB is indexed in I41/amd, with a = 3.111 Å, c = 16.931 Å, as DFT relaxed it. It started from the Crystallography Open Database's entry 9008953, which PET-MAD relaxed first."], "structure_relaxed_by_PET_MAD": {"cell_angstrom": [[2.214, -8.517, 0.0], [16.387, 4.259, 0.0], [0.0, 0.0, 29.86]], "elements": ["Mo", "Mo", "Mo", "Mo", "Mo", "Mo", "Mo", "Mo", "B", "B", "B", "B", "B", "B", "B", "B", "Mo", "Mo", "Mo", "Mo", "Mo", "Mo", "Mo", "Mo", "B", "B", "B", "B", "B", "B", "B", "B", "Mo", "Mo", "Mo", "Mo", "Mo", "Mo", "Mo", "Mo", "B", "B", "B", "B", "B", "B", "B", "B", "Mo", "Mo", "Mo", "Mo", "Mo", "Mo", "Mo", "Mo", "B", "B", "B", "B", "B", "B", "B", "B", "Mo", "Mo", "Mo", "Mo", "Mo", "Mo", "Mo", "Mo", "B", "B", "B", "B", "B", "B", "B", "B", "Mo", "Mo", "Mo", "Mo", "Mo", "Mo", "Mo", "Mo", "B", "B", "B", "B", "B", "B", "B", "B", "Mo", "Mo", "Mo", "Mo", "Mo", "Mo", "Mo", "Mo", "B", "B", "B", "B", "B", "B", "B", "B", "Mo", "Mo", "Mo", "Mo", "Mo", "Mo", "Mo", "Mo", "B", "B", "B", "B", "B", "B", "B", "B", "Pb", "Pb", "Pb", "Pb", "Pb", "Pb", "Pb", "Pb", "Pb", "Pb", "Pb", "Pb", "Pb", "Pb", "Pb", "Pb", "Pb", "Pb", "Pb", "Pb", "Pb", "Pb", "Pb", "Pb", "Pb", "Pb", "Pb", "Pb", "Pb", "Pb", "Pb", "Pb", "Pb", "Pb", "Pb", "Pb", "Pb", "Pb", "Pb", "Pb", "Pb", "Pb", "Pb", "Pb", "Pb", "Pb", "Pb", "Pb", "Pb", "Pb", "Pb", "Pb", "Pb", "Pb", "Pb", "Pb"], "positions_angstrom": [[3.82, -1.283, 5.65], [11.46, 2.976, 5.65], [4.927, -5.542, 5.65], [12.567, -1.283, 5.65], [6.034, -2.976, 5.649], [13.674, 1.282, 5.649], [7.141, -7.235, 5.649], [14.781, -2.976, 5.649], [6.137, -0.66, 5.5], [15.991, -4.918, 5.5], [7.244, -4.918, 5.5], [14.884, -0.66, 5.5], [3.717, -3.6, 5.5], [11.357, 0.658, 5.5], [2.61, 0.658, 5.5], [12.464, -3.6, 5.5], [1.726, -2.958, 6.621], [9.366, 1.3, 6.621], [2.832, -7.217, 6.621], [10.472, -2.958, 6.621], [8.127, -1.301, 6.621], [15.767, 2.958, 6.621], [9.234, -5.56, 6.621], [16.874, -1.301, 6.621], [8.163, -3.583, 6.202], [15.803, 0.676, 6.202], [7.056, 0.676, 6.202], [16.91, -3.583, 6.202], [1.693, -0.676, 6.207], [11.547, -4.935, 6.207], [2.8, -4.935, 6.207], [10.44, -0.676, 6.207], [4.377, -3.427, 7.715], [12.017, 0.832, 7.715], [3.271, 0.832, 7.715], [13.124, -3.427, 7.715], [5.476, -0.833, 7.715], [15.329, -5.091, 7.715], [6.582, -5.091, 7.715], [14.222, -0.833, 7.715], [6.751, -2.796, 7.713], [14.391, 1.463, 7.713], [5.645, 1.463, 7.713], [15.498, -2.796, 7.713], [3.1, -1.463, 7.712], [12.954, -5.722, 7.712], [4.207, -5.722, 7.712], [11.847, -1.463, 7.712], [1.146, -0.839, 8.771], [10.999, -5.098, 8.771], [2.253, -5.098, 8.771], [9.893, -0.839, 8.771], [8.707, -3.42, 8.771], [16.347, 0.839, 8.771], [7.601, 0.839, 8.771], [17.454, -3.42, 8.771], [7.473, -1.468, 8.771], [15.113, 2.791, 8.771], [8.58, -5.726, 8.771], [16.22, -1.468, 8.771], [2.38, -2.791, 8.771], [10.02, 1.468, 8.771], [3.487, -7.05, 8.771], [11.127, -2.791, 8.771], [3.788, -1.291, 9.919], [11.434, 2.966, 9.927], [4.892, -5.552, 9.921], [12.54, -1.294, 9.917], [6.065, -2.966, 9.92], [13.703, 1.292, 9.915], [4.962, 1.294, 9.92], [14.81, -2.967, 9.933], [6.199, -0.662, 9.92], [13.836, 3.601, 9.926], [7.309, -4.922, 9.925], [14.943, -0.665, 9.921], [3.656, -3.597, 9.922], [11.3, 0.663, 9.92], [2.542, 0.663, 9.922], [12.408, -3.603, 9.928], [1.666, -2.952, 10.965], [9.306, 1.284, 10.949], [2.772, -7.209, 10.983], [10.413, -2.967, 10.957], [8.188, -1.305, 10.964], [15.828, 2.974, 10.959], [9.294, -5.561, 10.981], [16.934, -1.284, 10.956], [8.024, -3.604, 10.987], [15.664, 0.666, 10.972], [6.922, 0.661, 10.978], [16.767, -3.593, 10.993], [1.826, -0.653, 10.982], [11.69, -4.925, 10.98], [2.932, -4.919, 10.978], [10.579, -0.667, 10.968], [4.344, -3.421, 12.074], [11.998, 0.834, 12.081], [3.23, 0.852, 12.069], [13.08, -3.411, 12.108], [5.511, -0.84, 12.067], [15.379, -5.122, 12.096], [6.625, -5.114, 12.074], [14.245, -0.838, 12.083], [6.708, -2.809, 12.244], [14.39, 1.469, 12.176], [7.794, -7.07, 12.297], [15.441, -2.796, 12.247], [3.152, -1.452, 12.249], [10.81, 2.801, 12.266], [4.278, -5.71, 12.302], [11.858, -1.475, 12.179], [1.112, -0.83, 13.104], [10.953, -5.131, 13.088], [2.227, -5.077, 13.101], [9.856, -0.838, 13.073], [8.747, -3.428, 13.108], [16.394, 0.835, 13.083], [7.631, 0.808, 13.104], [17.492, -3.394, 13.115], [7.496, -1.493, 13.126], [15.217, 2.807, 13.115], [8.624, -5.762, 13.167], [16.254, -1.469, 13.08], [2.359, -2.766, 13.119], [9.986, 1.473, 13.066], [3.439, -7.02, 13.165], [11.034, -2.816, 13.117], [5.319, -8.023, 15.078], [5.627, -14.093, 15.81], [3.867, -11.178, 15.591], [8.816, -7.076, 15.814], [6.818, -4.723, 15.105], [7.197, -10.621, 14.774], [12.153, -7.063, 15.477], [10.426, -4.033, 15.784], [10.506, -10.03, 15.591], [16.036, -7.1, 14.759], [14.586, -4.036, 14.761], [14.645, -9.955, 14.771], [18.189, -4.395, 15.834], [18.661, -9.842, 15.528], [5.444, -10.624, 18.656], [3.501, -7.87, 18.609], [3.698, -13.689, 18.712], [9.037, -10.278, 18.649], [7.062, -7.59, 18.576], [7.417, -13.289, 18.508], [12.787, -9.967, 18.632], [10.777, -7.223, 18.682], [10.986, -13.026, 18.632], [16.36, -9.682, 18.572], [14.484, -6.949, 18.495], [12.546, -4.191, 18.585], [18.06, -6.691, 18.575], [16.07, -3.942, 18.662], [5.371, -12.759, 21.5], [3.41, -10.022, 21.5], [1.449, -7.284, 21.5], [9.041, -12.455, 21.5], [7.08, -9.717, 21.5], [5.119, -6.98, 21.5], [12.71, -12.151, 21.5], [10.749, -9.413, 21.5], [8.788, -6.675, 21.5], [16.38, -11.847, 21.5], [14.419, -9.109, 21.5], [12.458, -6.371, 21.5], [18.088, -8.805, 21.5], [16.127, -6.067, 21.5], [5.203, -8.906, 24.36], [5.455, -14.686, 24.36], [3.494, -11.948, 24.36], [8.872, -8.602, 24.36], [6.911, -5.864, 24.36], [7.164, -11.644, 24.36], [12.542, -8.298, 24.36], [10.581, -5.56, 24.36], [10.833, -11.34, 24.36], [16.211, -7.994, 24.36], [14.25, -5.256, 24.36], [14.503, -11.036, 24.36], [17.92, -4.952, 24.36], [18.172, -10.731, 24.36]]}, "structure_relaxed_by_DFT": {"cell_angstrom": [[2.214, -8.517, 0.0], [16.387, 4.259, 0.0], [0.0, 0.0, 29.86]], "elements": ["Mo", "Mo", "Mo", "Mo", "Mo", "Mo", "Mo", "Mo", "B", "B", "B", "B", "B", "B", "B", "B", "Mo", "Mo", "Mo", "Mo", "Mo", "Mo", "Mo", "Mo", "B", "B", "B", "B", "B", "B", "B", "B", "Mo", "Mo", "Mo", "Mo", "Mo", "Mo", "Mo", "Mo", "B", "B", "B", "B", "B", "B", "B", "B", "Mo", "Mo", "Mo", "Mo", "Mo", "Mo", "Mo", "Mo", "B", "B", "B", "B", "B", "B", "B", "B", "Mo", "Mo", "Mo", "Mo", "Mo", "Mo", "Mo", "Mo", "B", "B", "B", "B", "B", "B", "B", "B", "Mo", "Mo", "Mo", "Mo", "Mo", "Mo", "Mo", "Mo", "B", "B", "B", "B", "B", "B", "B", "B", "Mo", "Mo", "Mo", "Mo", "Mo", "Mo", "Mo", "Mo", "B", "B", "B", "B", "B", "B", "B", "B", "Mo", "Mo", "Mo", "Mo", "Mo", "Mo", "Mo", "Mo", "B", "B", "B", "B", "B", "B", "B", "B", "Pb", "Pb", "Pb", "Pb", "Pb", "Pb", "Pb", "Pb", "Pb", "Pb", "Pb", "Pb", "Pb", "Pb", "Pb", "Pb", "Pb", "Pb", "Pb", "Pb", "Pb", "Pb", "Pb", "Pb", "Pb", "Pb", "Pb", "Pb", "Pb", "Pb", "Pb", "Pb", "Pb", "Pb", "Pb", "Pb", "Pb", "Pb", "Pb", "Pb", "Pb", "Pb", "Pb", "Pb", "Pb", "Pb", "Pb", "Pb", "Pb", "Pb", "Pb", "Pb", "Pb", "Pb", "Pb", "Pb"], "positions_angstrom": [[3.82, -1.283, 5.65], [11.46, 2.976, 5.65], [4.927, -5.542, 5.65], [12.567, -1.283, 5.65], [6.034, -2.976, 5.649], [13.674, 1.282, 5.649], [7.141, -7.235, 5.649], [14.781, -2.976, 5.649], [6.137, -0.66, 5.5], [15.991, -4.918, 5.5], [7.244, -4.918, 5.5], [14.884, -0.66, 5.5], [3.717, -3.6, 5.5], [11.357, 0.658, 5.5], [2.61, 0.658, 5.5], [12.464, -3.6, 5.5], [1.726, -2.958, 6.621], [9.366, 1.3, 6.621], [2.832, -7.217, 6.621], [10.472, -2.958, 6.621], [8.127, -1.301, 6.621], [15.767, 2.958, 6.621], [9.234, -5.56, 6.621], [16.874, -1.301, 6.621], [8.163, -3.583, 6.202], [15.803, 0.676, 6.202], [7.056, 0.676, 6.202], [16.91, -3.583, 6.202], [1.693, -0.676, 6.207], [11.547, -4.935, 6.207], [2.8, -4.935, 6.207], [10.44, -0.676, 6.207], [4.377, -3.427, 7.715], [12.017, 0.832, 7.715], [3.271, 0.832, 7.715], [13.124, -3.427, 7.715], [5.476, -0.833, 7.715], [15.329, -5.091, 7.715], [6.582, -5.091, 7.715], [14.222, -0.833, 7.715], [6.751, -2.796, 7.713], [14.391, 1.463, 7.713], [5.645, 1.463, 7.713], [15.498, -2.796, 7.713], [3.1, -1.463, 7.712], [12.954, -5.722, 7.712], [4.207, -5.722, 7.712], [11.847, -1.463, 7.712], [1.146, -0.839, 8.771], [10.999, -5.098, 8.771], [2.253, -5.098, 8.771], [9.893, -0.839, 8.771], [8.707, -3.42, 8.771], [16.347, 0.839, 8.771], [7.601, 0.839, 8.771], [17.454, -3.42, 8.771], [7.473, -1.468, 8.771], [15.113, 2.791, 8.771], [8.58, -5.726, 8.771], [16.22, -1.468, 8.771], [2.38, -2.791, 8.771], [10.02, 1.468, 8.771], [3.487, -7.05, 8.771], [11.127, -2.791, 8.771], [3.794, -1.293, 9.905], [11.435, 2.97, 9.913], [4.899, -5.55, 9.91], [12.543, -1.294, 9.901], [6.06, -2.968, 9.905], [13.699, 1.292, 9.901], [4.957, 1.29, 9.911], [14.807, -2.971, 9.912], [6.192, -0.661, 9.916], [13.838, 3.601, 9.916], [7.304, -4.922, 9.918], [14.938, -0.66, 9.909], [3.663, -3.599, 9.917], [11.304, 0.66, 9.908], [2.55, 0.663, 9.917], [12.406, -3.602, 9.917], [1.675, -2.95, 10.957], [9.315, 1.29, 10.943], [2.781, -7.213, 10.959], [10.423, -2.968, 10.949], [8.18, -1.311, 10.958], [15.821, 2.97, 10.952], [9.288, -5.565, 10.962], [16.924, -1.292, 10.947], [8.023, -3.598, 10.98], [15.666, 0.67, 10.963], [6.917, 0.666, 10.973], [16.768, -3.584, 10.979], [1.831, -0.663, 10.978], [11.686, -4.936, 10.974], [2.938, -4.927, 10.972], [10.577, -0.671, 10.958], [4.324, -3.408, 12.056], [11.958, 0.843, 12.05], [3.212, 0.861, 12.057], [13.054, -3.413, 12.085], [5.53, -0.853, 12.053], [15.4, -5.115, 12.082], [6.642, -5.125, 12.059], [14.279, -0.844, 12.054], [6.699, -2.826, 12.246], [14.38, 1.46, 12.175], [7.784, -7.089, 12.322], [15.44, -2.806, 12.233], [3.158, -1.436, 12.249], [10.81, 2.815, 12.267], [4.283, -5.692, 12.322], [11.869, -1.462, 12.181], [1.111, -0.83, 13.101], [10.954, -5.128, 13.085], [2.218, -5.088, 13.086], [9.865, -0.834, 13.077], [8.75, -3.43, 13.095], [16.381, 0.834, 13.088], [7.634, 0.822, 13.088], [17.487, -3.396, 13.101], [7.483, -1.499, 13.12], [15.201, 2.801, 13.115], [8.625, -5.763, 13.152], [16.242, -1.477, 13.078], [2.369, -2.766, 13.118], [9.996, 1.48, 13.073], [3.439, -7.018, 13.152], [11.047, -2.808, 13.114], [5.355, -7.983, 15.067], [5.622, -14.028, 15.782], [3.818, -11.158, 15.562], [8.768, -7.173, 15.796], [6.762, -4.753, 15.078], [7.19, -10.61, 14.81], [12.151, -7.009, 15.471], [10.388, -4.099, 15.765], [10.56, -10.069, 15.552], [16.012, -7.12, 14.787], [14.517, -4.116, 14.742], [14.668, -9.982, 14.803], [18.167, -4.377, 15.768], [18.614, -9.88, 15.501], [5.425, -10.612, 18.541], [3.512, -7.858, 18.446], [3.643, -13.664, 18.587], [8.951, -10.256, 18.447], [7.008, -7.564, 18.563], [7.344, -13.292, 18.497], [12.78, -10.004, 18.528], [10.744, -7.249, 18.55], [10.856, -13.047, 18.489], [16.276, -9.646, 18.484], [14.459, -6.934, 18.486], [12.531, -4.207, 18.477], [17.979, -6.648, 18.401], [16.009, -3.89, 18.525], [5.387, -12.745, 21.308], [3.426, -10.007, 21.308], [1.465, -7.269, 21.308], [9.056, -12.441, 21.308], [7.095, -9.703, 21.308], [5.134, -6.965, 21.308], [12.726, -12.136, 21.308], [10.765, -9.399, 21.308], [8.804, -6.661, 21.308], [16.396, -11.832, 21.308], [14.434, -9.094, 21.308], [12.473, -6.357, 21.308], [18.104, -8.79, 21.308], [16.143, -6.052, 21.308], [5.219, -8.892, 24.168], [5.471, -14.671, 24.168], [3.51, -11.934, 24.168], [8.888, -8.588, 24.168], [6.927, -5.85, 24.168], [7.18, -11.629, 24.168], [12.558, -8.283, 24.168], [10.597, -5.546, 24.168], [10.849, -11.325, 24.168], [16.227, -7.979, 24.168], [14.266, -5.241, 24.168], [14.519, -11.021, 24.168], [17.936, -4.937, 24.168], [18.188, -10.717, 24.168]]}, "work_of_adhesion_is_capped": "The calculated work to part is larger than the metal's own work of cohesion, so the work of adhesion is the latter. The work to part is the interface's, and a margin of under about 0.1 J/m² doesn't settle which would break first.", "run_times": ["search of a film's placings with PET-MAD (184 atoms): 108 s on 16 vCPUs (AMD EPYC).", "r²SCAN+rVV10 relaxation of a slab, 5 runs (56 to 184 atoms): 40 to 633 s each on 16 vCPUs (AMD EPYC, Intel Xeon)."]}